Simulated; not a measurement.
{"step": "CH3C(CH3)O* → CH3CCH3* + O*", "face": "Al₃Ti(110)", "about": "Part of a network of reactions for the thermal atomic layer deposition of Al3Ti on itself. The slab was cut from the crystal at rev-vdW-DF2's lattice (a = 3.833, c = 8.610 Å), and is 8.1 Å thick, with its lowest 57% of atoms held and Al outermost. In rev-vdW-DF2 it had the lowest surface energy of 23 endings of 9 low-index faces that aren't polar, each in its smallest cell, at chemical potentials midway between those of the film's equilibria with its two neighbouring solids. In rev-vdW-DF2's tests of this slab with Cl, CO and an adatom, a finer k-mesh than the energies' moved an energy of adsorption by up to 0.03 eV (1.9%), a wider cell (where the site was the same) by 0.007 eV (0.5%), and more held layers by 0.07 eV (4.5%), where the percentages are of those energies' mean size.", "method": "Plane-wave PAW DFT in our DFT code. rev-vdW-DF2 made the structures and vibrations, from starts that learned potentials proposed, and r²SCAN+rVV10, optB88-vdW and RPBE are single points on those structures. optB88-vdW is close kin to rev-vdW-DF2, so their agreement shows little, and RPBE has no dispersion, so it binds large fragments too weakly. A star marks what is adsorbed. Each fragment is alone in its cell on a clean face, where a film that grows is crowded and rough. Energies are electronic, with no zero-point energy unless they say so. The slab is Al66Ti18, with its lowest 48 atoms held, in a cell of 1.40 nm² by 25 Å, with a dipole correction. Its k-mesh is 2×2 shifted for structures and 3×3 shifted for energies, which are extrapolated from a Gaussian smearing of 0.2 eV. Each energy had a search for lower electronic states. rev-vdW-DF2's also tested for a magnet, and the other methods have spin only where it found one. Wavenumbers are with the slab held still, so by the reduced mass the stretch of a bond to one of its atoms is too low, by up to about half where that atom is much the lighter. Reactants and products are each at their lowest found, and apart, from runs that aren't among those timed here. Free molecules and solids were relaxed in rev-vdW-DF2 too, in cells and meshes of their own, and each method has one cutoff for them and the slab. Atoms count as bonded within 1.22 times the sum of their covalent radii plus 0.1 Å, and hollows of different stacking aren't told apart.", "search": "The learned potential PET-MAD began 18 scans and 40 guesses with the bonds half made, and refined the lowest, which it also tried at 24 other places. Another learned potential climbed from 32 copies of the lowest tops. DFT tried 1 of the lowest paths, and a lower one may exist. Moves between sites and conformers are taken to be faster than the step. One calculator jumped between all these structures, which is the likely cause of any warning on its trajectory's energy.", "known_errors": ["Against 15 barriers of small molecules on Ru, Rh, Ir and NiAl, derived from measurements (three are those of functionals that match molecular beams, one of them RPBE), the mean absolute error was 0.41 eV (46% of the mean size) in rev-vdW-DF2, 0.50 (55%) in r²SCAN+rVV10, 0.35 (39%) in optB88-vdW and 0.16 (18%) in RPBE. On average rev-vdW-DF2 put the 7 from the gas 0.56 eV (77%) too low, the 5 splittings on the surface 0.29 eV (31%) too low and the 3 recombinations 0.28 eV (22%) too high. In rev-vdW-DF2, 29 differences between them of over 0.2 eV (0.87 on average) were 58% off, and 86% had the right sign. So rev-vdW-DF2 missed our pass mark (0.2 eV and 25%, with differences under 50% off and 85% right in sign). RPBE met it. Trends between faces are barely tested. No measured case had a halogen, a precursor or a large ligand, or was on Mo or a silicide.", "A random 162 steps were searched again on PET-MAD alone, about three times as hard and from another seed. In rev-vdW-DF2 its top was over 0.1 eV lower (about 14% of a typical barrier) in 24, and that much higher in 11. Only 10 of the lower ones were converged saddles that lead to the products, and those were at most 0.5 eV lower.", "As a test of the program alone, VASP made r²SCAN+rVV10 single points on the same structures for 1099 steps of smaller fragments without spin. Its barriers differed from our DFT code's by a mean 0.004 eV (0.6% of their mean size), and by at most 0.03."], "outcome": "The top is a saddle that was converged on DFT's forces, with a negative curvature along its mode. DFT relaxations from its two sides gave the structures before and after it. Those could stop at 0.05 eV/Å, so either may be a shelf and no true minimum.", "top_above_the_reactants_eV": {"rev-vdW-DF2": 0.25, "r²SCAN+rVV10": 0.21, "optB88-vdW": 0.19, "RPBE": 0.19, "range": "0.06 eV, 29% of their mean size (0.06 eV without RPBE)"}, "top_above_the_free_molecule_eV": {"rev-vdW-DF2": -0.95, "r²SCAN+rVV10": -1.01, "optB88-vdW": -1.13, "RPBE": 0.1, "range": "1.23 eV, 154% of their mean size (0.18 eV without RPBE)", "signs": "differ, but only by RPBE's"}, "reaction_energy_eV": {"rev-vdW-DF2": -1.17, "r²SCAN+rVV10": -1.21, "optB88-vdW": -1.25, "RPBE": -1.22, "range": "0.08 eV, 7% of their mean size (0.08 eV without RPBE)", "signs": "agree"}, "rates": {"about": "By transition-state theory, at kT/h over the highest in free energy of the top and the two sides, with no tunnelling, diffusion or count of equivalent paths. Where two fragments meet, a constant is per site, and is to be multiplied by both coverages. The adsorbate's atoms vibrate harmonically on a rigid slab, with imaginary modes and those under 50 cm⁻¹ raised to that, which understates the entropy of what is loosely bound.", "°C": [200, 300, 400], "forward": {"rev-vdW-DF2_zero_point_change_to_the_top_eV": -0.08, "rev-vdW-DF2_prefactor_over_the_top_at_300_°C_per_s": "2.2e+13", "log10_rate_constant_per_s": {"rev-vdW-DF2": [11.5, 11.9, 12.1], "r²SCAN+rVV10": [11.8, 12.2, 12.4], "optB88-vdW": [12.1, 12.3, 12.5], "RPBE": [12.1, 12.4, 12.6], "range": [0.6, 0.5, 0.5], "range_without_RPBE": [0.6, 0.4, 0.4]}}, "backward": {"rev-vdW-DF2_zero_point_change_to_the_top_eV": -0.04, "rev-vdW-DF2_prefactor_over_the_top_at_300_°C_per_s": "1.4e+13", "log10_rate_constant_per_s": {"rev-vdW-DF2": [-1.6, 1.0, 2.8], "r²SCAN+rVV10": [-1.6, 1.0, 2.8], "optB88-vdW": [-1.9, 0.8, 2.6], "RPBE": [-1.5, 1.1, 2.9], "range": [0.4, 0.3, 0.3], "range_without_RPBE": [0.3, 0.2, 0.2]}}, "from_the_gas": {"about": "Of an ideal gas that is trapped at every collision, and then either leaves or takes this step, on 15 sites a nm².", "collisions_per_site_and_s_at_10_Pa": [11000.0, 9600.0, 8900.0], "log10_chance_per_collision": {"rev-vdW-DF2": [0.0, 0.0, 0.0], "r²SCAN+rVV10": [0.0, 0.0, 0.0], "optB88-vdW": [0.0, 0.0, 0.0], "RPBE": [-6.0, -5.8, -5.6], "range": [6.0, 5.8, 5.6], "range_without_RPBE": [0.0, 0.0, 0.0]}}}, "in_rev-vdW-DF2": {"apart": {"CH3C(CH3)O*": "C to 1 Al; O to 1 Al and 1 Ti", "CH3CCH3*": "C to 2 Al", "O*": "O to 2 Al and 1 Ti"}, "along_the_path": {"before": {"eV_against_the_top_on_the_structures_mesh": -0.24, "parting_C5–O10_Å": 1.51, "bonded": "C to 1 Al; O to 1 Al and 1 Ti"}, "top": {"eV_against_the_top_on_the_structures_mesh": 0.0, "parting_C5–O10_Å": 2.04, "bonded": "C to 1 Al; O to 2 Al and 1 Ti"}, "after": {"eV_against_the_top_on_the_structures_mesh": -1.48, "parting_C5–O10_Å": 3.25, "bonded": "C to 2 Al; O to 2 Al and 1 Ti"}}, "at_the_top": {"bonds_to_the_slab_Å": {"C5–Al(s)": [2.0], "O10–Al(s)": [1.8, 1.91], "O10–Ti(s)": [2.1]}, "own_bonds_Å": {"C1–C5": 1.49, "C5–C6": 1.48}, "bader_charge_e": -1.78, "bader_charges_e": {"C1": -0.0, "C5": -0.41, "C6": 0.0, "O10": -1.49}, "work_function_eV": {"clean": 4.3, "with_it": 3.79}, "d_band_centre_of_the_bonded_atoms_when_clean_eV": 1.23, "largest_move_of_a_slab_atom_Å": 0.43, "wavenumbers_cm-1": "140i 71 110 128 173 181 219 242 324 389 483 535 817 875 975 992 1154 1185 1311 1322 1383 1398 1409 1434 2858 2884 2918 2935 2952 2964", "structure_Å": "C1 0.00 0.00 2.95; H2 -0.46 0.82 2.37; H3 -0.79 -0.59 3.45; H4 0.59 0.48 3.75; C5 0.95 -0.82 2.16; C6 1.35 -2.12 2.75; H7 2.30 -1.97 3.29; H8 1.57 -2.87 1.97; H9 0.61 -2.54 3.47; O10 -0.12 -1.33 0.50; Al(s) 1.47 -0.29 0.31; Ti(s) -0.05 -2.64 -1.15; Al(s) -1.59 -0.45 -0.04"}}, "notes": ["No barrier was sought between the gas and its adsorbed state."], "run_times": ["a search for a fragment's poses with the learned potential PET-MAD (94 atoms): 616 s on 16 vCPUs (AMD EPYC).", "a search for a step's saddles with the learned potential PET-MAD (94 atoms): 978 s on 16 vCPUs (Intel Xeon).", "rev-vdW-DF2 search for a saddle and its ends in our DFT code, with the learned potential PET-MAD choosing the steps, 2 runs (94 atoms): 110 to 411 s each on 16 vCPUs (AMD EPYC).", "rev-vdW-DF2 relaxation of a slab in our DFT code (84 atoms): 22 s on 16 vCPUs (AMD EPYC).", "rev-vdW-DF2 single point on a slab in our DFT code, with a search for lower electronic states, 3 runs (84 to 94 atoms): 16 to 502 s each on 16 vCPUs (AMD EPYC, Intel Xeon).", "r²SCAN+rVV10 single point on a slab in our DFT code, with a search for lower electronic states, 2 runs (84 to 94 atoms): 87 to 118 s each on 16 vCPUs (AMD EPYC).", "optB88-vdW single point on a slab in our DFT code, with a search for lower electronic states, 2 runs (84 to 94 atoms): 23 to 37 s each on 16 vCPUs (AMD EPYC).", "RPBE single point on a slab in our DFT code, with a search for lower electronic states, 2 runs (84 to 94 atoms): 21 to 24 s each on 16 vCPUs (AMD EPYC).", "searches for saddles and their ends with a learned potential, and not DFT (94 atoms): 27 s on one shared H100.", "rev-vdW-DF2 force constants of an adsorbate by finite differences in our DFT code, 2 runs (94 atoms): 347 to 529 s each on 16 vCPUs (AMD EPYC, Intel Xeon)."]}